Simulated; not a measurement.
{"formula": "Cs3Ce2ThS6", "space_group": "C2/m", "property": "magnetic ground state among collinear orders", "method": {"name": "r²SCAN+rVV10", "program": "dft", "known_error": "On compounds of Ce, Yb and the actinides in our tests, it told rightly whether a magnet has a net moment or is an antiferromagnet in 29 of 41, and gave moments to 30 of 43 that have no magnetic order. Its competing phases and elements may have used any of our builds. Put on one zero, their energies agreed within 0.13 meV per atom in nine of ten, but about one magnetic run in fifty ended in another state."}, "notes": ["The moments are spins alone, and a site's is that within a sphere whose radius is about 0.4 of its atom's shortest bond.", "The values with spin–orbit coupling rest on a further run, with no atom moved and the spins started along c. All the others leave it out. A small change in Ce's spin doesn't show that the coupling matters little.", "r²SCAN leaves the 4f electron of trivalent Ce at the Fermi level, which can make an insulator a metal. A partly filled 4f shell has several states in r²SCAN, and a calculation can end in one that is up to 0.1 eV per atom above the lowest.", "r²SCAN+rVV10 can give a metal moments that are too large, or that the real one lacks, and can choose the wrong order.", "The moment on Ce is the spin alone, without the orbital moment, which opposes the spin and is usually larger."], "caution": "Some of these results are doubtful; see the notes after them.", "structure": {"cell": {"a": 7.316, "b": 12.669, "c": 8.4, "beta": 106.87}, "sites": [["Cs", "2a", 0, 0, 0], ["Cs", "4g", 0, 0.3308, 0], ["Ce", "4h", 0, 0.1664, 0.5], ["Th", "2d", 0, 0.5, 0.5], ["S", "4i", 0.2383, 0, 0.6897], ["S", "8j", 0.2256, 0.3374, 0.6887]], "relaxed_in": "r²SCAN+rVV10", "starting_structure": "a calculated one from the Alexandria database"}, "values": {"magnetic_order": "antiferromagnetic", "kind_of_order_is_decided_in_this_method": false, "net_moment_μB_per_formula_unit": 0.0, "site_moments_μB": {"Ce": [1.07, -1.07], "Th": [0.04, -0.04]}, "with_spin_orbit": {"sizes_of_spin_moments_μB": {"Ce": 1.06}}, "without_it_on_the_same_k_points": {"sizes_of_spin_moments_μB": {"Ce": 1.07}}, "list_of_orders": [{"order": "parallel spins", "energy_meV_per_magnetic_atom": 0}, {"order": "the ground state's order (spins opposed in none of the Ce–Ce pairs at 4.22 Å and all at 8.40 Å)", "energy_meV_per_magnetic_atom": 1.7}, {"order": "spins opposed in 2/3 of the Ce–Ce pairs at 4.22 Å and none at 8.40 Å", "energy_meV_per_magnetic_atom": 2.9}, {"order": "spins opposed in 1/3 of the Ce–Ce pairs at 4.22 Å and none at 8.40 Å", "energy_meV_per_magnetic_atom": 3.0}, {"order": "spins opposed in all of the Ce–Ce pairs at 4.22 Å and all at 8.40 Å", "energy_meV_per_magnetic_atom": 9.3}]}, "ground_state": {"method": "r²SCAN+rVV10", "program": "dft", "energy_above_hull_meV_per_atom": 12}, "notes_on_the_results": {"notes": ["By their coarse meshes of k-points, the list's energies can be several meV off.", "The magnetic order is undecided, since the lowest states are too close to rank with confidence. One of them has a net moment of 2.5 μB per formula unit, and the values are for another. Spins are parallel out to 7.32 Å, and opposed in all of the Ce–Ce pairs at 8.40 Å and in none at 8.45 Å. The spins form alternating (001) layers, 8.0 Å apart.", "This is the lowest state found from 13 collinear starts. The list's distances and energies, per Ce, are from rougher runs with fewer k-points, on the structure relaxed from parallel spins. With the full k-points, and relaxed only where that promised a gain, this state lies 2.7 meV per Ce below parallel spins. Relaxing this order promised next to no gain, so its structure is the one to which the parallel start relaxed. The list leaves out further states, from +4.6 up.", "The ground state's Fermi level lies about 0.4 eV above a gap of about 0.4 eV, with 2 electrons between them for every 24 atoms."]}}